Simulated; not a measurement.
{"formula": "CaPd3Rh4O12", "space_group": "Im-3", "property": "Bader charges", "method": {"name": "r²SCAN, with Bader's analysis of the density", "program": "our DFT code", "known_error": "In our tests on over 100 crystals, our DFT code's and VASP's mean charges of an element differed by 0.01 e in the median, and by about 0.3 e at most, in perchlorates, where our DFT code's match a calculation with all the electrons."}, "notes": ["A Bader charge is not an oxidation state: in a salt it's usually smaller, and in an alloy it also counts how the atoms share the space.", "Our own script averages the atoms' charges, and gives any maximum of the density on a bond between two like atoms of a non-metal or metalloid to those atoms.", "Electrons between the atoms, as in an electride, count as an atom's unless the density has a maximum there.", "The remaining notes are on the crystal's structure and ground state.", "Without a U, r²SCAN can turn an insulating oxide or halide with moments into a metal.", "r²SCAN can give a metal moments that are too large, or that the real one lacks, and can choose the wrong order."], "structure": {"cell": {"a": 7.52}, "sites": [["Ca", "2a", 0, 0, 0], ["Pd", "6b", 0, 0.5, 0.5], ["Rh", "8c", 0.25, 0.25, 0.25], ["O", "24g", 0, 0.1751, 0.302]], "relaxed_in": "r²SCAN", "starting_structure": "a calculated one from the Alexandria database"}, "values": {"mean_charges_e": {"Ca": 1.63, "Pd": 1.11, "Rh": 1.58, "O": -0.94}, "mean_basin_volumes_Å3": {"Ca": 11.2, "Pd": 13.4, "Rh": 10.8, "O": 9.8}}, "ground_state": {"method": "r²SCAN", "program": "our DFT code", "energy_above_hull_meV_per_atom": 73, "magnetic_order": "ferromagnetic"}, "run_times": {"this_property": ["Our DFT code, r²SCAN single point with Bader charges (20 atoms, 8×8×8 k-mesh, spin-polarised): 35 s on 16 vCPUs (Intel Xeon)."]}}